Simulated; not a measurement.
{"formula": "ZnSe", "space_group": "R3m", "property": "infrared spectrum", "method": {"name": "r²SCAN, from the harmonic vibrations at Γ and the Born charges", "program": "dft", "known_error": "In our tests of r²SCAN on 200 measured infrared and Raman lines of 41 crystals, half of the frequencies were within 1.6% and nine in ten within 7%, soft ones worst, but no intensity was compared with a measurement."}, "notes": ["By symmetry, the optical modes are 9A1 + 9E, seen in both Raman and infrared spectra.", "Only a few kinds of bond are examined in naming a mode's motion, so it may also stretch others.", "The lines are at their harmonic, transverse frequencies. Stability away from Γ wasn't calculated. Intensities are areas, averaged over directions and for a mole of the formula as it's written. A relative one has the largest as 100. Brackets give the direction of the field that is absorbed. Only the main shares of the kinetic energy are given.", "The remaining notes are on the crystal's structure and ground state.", "The gap in r²SCAN is typically 20 to 30% too narrow, by our tests."], "caution": "Some of these results are doubtful; see the notes after them.", "values": {"infrared_active_lines": 18, "strongest_line_cm-1": 206, "its_intensity_km_per_mol": 130, "total_intensity_km_per_mol": 338, "highest_polar_longitudinal_frequency_cm-1": 249, "lines": [{"frequency_cm-1": 38, "symmetry": "E (⊥ c)", "relative_intensity": 0, "raman_active": true, "kinetic_energy": "Se 52%, Zn 48%"}, {"frequency_cm-1": 38, "symmetry": "E (⊥ c)", "relative_intensity": 0, "raman_active": true, "kinetic_energy": "Se 52%, Zn 48%"}, {"frequency_cm-1": 53, "symmetry": "E (⊥ c)", "relative_intensity": 0, "raman_active": true, "kinetic_energy": "Zn 51%, Se 49%"}, {"frequency_cm-1": 54, "symmetry": "E (⊥ c)", "relative_intensity": 0, "raman_active": true, "kinetic_energy": "Zn 51%, Se 49%"}, {"frequency_cm-1": 94, "symmetry": "A1 (∥ c)", "relative_intensity": 0, "raman_active": true, "kinetic_energy": "Se 52%, Zn 48%"}, {"frequency_cm-1": 94, "symmetry": "A1 (∥ c)", "relative_intensity": 0, "raman_active": true, "kinetic_energy": "Se 52%, Zn 48%"}, {"frequency_cm-1": 160, "symmetry": "A1 (∥ c)", "relative_intensity": 0, "raman_active": true, "kinetic_energy": "Zn 58%, Se 42%"}, {"frequency_cm-1": 161, "symmetry": "A1 (∥ c)", "relative_intensity": 0, "raman_active": true, "kinetic_energy": "Zn 58%, Se 42%"}, {"frequency_cm-1": 202, "symmetry": "E (⊥ c)", "relative_intensity": 0, "raman_active": true, "kinetic_energy": "Se 51%, Zn 49%", "motion": "stretches Zn–Se"}, {"frequency_cm-1": 203, "symmetry": "E (⊥ c)", "relative_intensity": 0, "raman_active": true, "kinetic_energy": "Zn 51%, Se 49%", "motion": "stretches Zn–Se"}, {"frequency_cm-1": 203, "symmetry": "A1 (∥ c)", "relative_intensity": 91, "raman_active": true, "kinetic_energy": "Zn 55%, Se 45%", "motion": "stretches Zn–Se"}, {"frequency_cm-1": 203, "symmetry": "E (⊥ c)", "relative_intensity": 0, "raman_active": true, "kinetic_energy": "Zn 53%, Se 47%", "motion": "stretches Zn–Se"}, {"frequency_cm-1": 205, "symmetry": "E (⊥ c)", "relative_intensity": 67, "raman_active": true, "kinetic_energy": "Zn 52%, Se 48%", "motion": "stretches Zn–Se"}, {"frequency_cm-1": 206, "symmetry": "E (⊥ c)", "relative_intensity": 100, "raman_active": true, "kinetic_energy": "Zn 53%, Se 47%", "motion": "stretches Zn–Se"}, {"frequency_cm-1": 220, "symmetry": "A1 (∥ c)", "relative_intensity": 0, "raman_active": true, "kinetic_energy": "Se 58%, Zn 42%", "motion": "stretches Zn–Se"}, {"frequency_cm-1": 220, "symmetry": "A1 (∥ c)", "relative_intensity": 0, "raman_active": true, "kinetic_energy": "Se 58%, Zn 42%", "motion": "stretches Zn–Se"}, {"frequency_cm-1": 241, "symmetry": "A1 (∥ c)", "relative_intensity": 0, "raman_active": true, "kinetic_energy": "Zn 52%, Se 48%", "motion": "stretches Zn–Se"}, {"frequency_cm-1": 241, "symmetry": "A1 (∥ c)", "relative_intensity": 0, "raman_active": true, "kinetic_energy": "Zn 52%, Se 48%", "motion": "stretches Zn–Se"}]}, "measured": ["Measured on ZnSe (F-43m): zone-centre LO phonon 31.7 meV.", "Measured on ZnSe (zincblende, F-43m): zone-centre LO phonon 250 cm⁻¹.", "Measured on ZnSe (zincblende, F-43m): zone-centre LO phonon 253 cm⁻¹ (300 K)."], "structure": {"cell": {"a": 4.001, "c": 49.239}, "sites": [["Zn", "3a", 0, 0, 0], ["Zn", "3a", 0, 0, 0.1334], ["Zn", "3a", 0, 0, 0.2668], ["Zn", "3a", 0, 0, 0.4001], ["Zn", "3a", 0, 0, 0.5335], ["Se", "3a", 0, 0, 0.0499], ["Se", "3a", 0, 0, 0.1833], ["Se", "3a", 0, 0, 0.3166], ["Se", "3a", 0, 0, 0.45], ["Se", "3a", 0, 0, 0.5834]], "relaxed_in": "r²SCAN", "starting_structure": "a calculated one from the Alexandria database"}, "ground_state": {"method": "r²SCAN", "program": "dft", "energy_above_hull_meV_per_atom": 0, "magnetic_order": "none"}, "notes_on_the_results": {"notes": ["The second strongest line, at 203 cm⁻¹, is 91% as strong as the strongest, so a small error could make them change places.", "The Born charges, as means over directions and each element's atoms, are 2.03 for Zn and −2.03 for Se."]}, "run_times": {"this_property": ["r²SCAN DFPT Γ-point phonons, permittivity and Born charges with their ground state (10 atoms, 100 k-points, further k-points of its own for the field's response): 73 s on 16 vCPUs (Intel Xeon)."]}}